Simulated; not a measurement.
{"formula": "Ho3Au3Sb4", "space_group": "I-43d", "property": "orbital make-up of the electronic states", "method": {"name": "r²SCAN, with Löwdin's projections of the states", "program": "our DFT code", "known_error": "In our tests on 61 crystals, our DFT code and VASP agreed within 0.05 eV on a centre and 1 point on a share nine times in ten, but another choice of orbitals often changes a share by 10 to 60% of itself, and typically moves a centre by 0.1 eV, or by 0.3 for an early metal's d and 0.7 for a metal's p."}, "notes": ["Our DFT code projects the states on free atoms' orbitals, made orthogonal by Löwdin's method, and our own script averages over energy, so counts and shares are approximate.", "A shell's centre is the mean energy of the middle 80% of its filled states, over all its element's atoms, and its marks are the means around their 10% and 90% points. Its count includes its share of the bonds, so a formally empty shell has one too.", "Energies are from the valence-band top, and states are counted down to −12 eV, or −17 for Ho 5d, Sb 5s and Sb 5p. A shell may have gaps between its marks, so its centre is a mean and needn't be a level. Weight in a distant band can pull a mark far out, and the centre too.", "The shares of the highest filled and the lowest empty state are means over any states that are degenerate with them. Those within 0.3 eV can differ, since a flatter band nearby can outweigh that state.", "The rest of the states lies in shells that aren't named, such as most elements' outer s, or in no orbital, as between the atoms. Most metals' empty p shells aren't projected on, so their neighbours' counts and shares take in part of that weight.", "The d shell of Ho is wide enough to take in part of the neighbours' states, so its weight in the filled states can be too high.", "These states are calculated without spin–orbit coupling, which would split Au 5d and Sb 5p.", "The remaining notes are on the crystal's structure and ground state.", "Ho is calculated as trivalent, with its 4f electrons held in the core, so their moment and levels are left out. Its PAW file is pslibrary's, regenerated with an added f projector that was set by agreement with VASP.", "The ground state's values with spin–orbit coupling are our DFT code's without it, plus the changes that VASP finds in r²SCAN, since our DFT code can't add it with our PAW files that hold 4f electrons in the core."], "caution": "The crystal's structure or ground state is in some doubt; see the notes after the results.", "values": {"filled_shells": {"Ho 5d": {"electrons_per_atom": 2.1, "centre_eV": -2.66, "lower_mark_eV": null, "upper_mark_eV": -0.4}, "Au 5d": {"electrons_per_atom": 9.6, "centre_eV": -5.29, "lower_mark_eV": -6.1, "upper_mark_eV": -3.8}, "Sb 5s": {"electrons_per_atom": 1.6, "centre_eV": -9.25, "lower_mark_eV": -10.7, "upper_mark_eV": -3.6}, "Sb 5p": {"electrons_per_atom": 3.7, "centre_eV": -2.74, "lower_mark_eV": -6.1, "upper_mark_eV": -0.5}}, "shares_within_0.3_eV_of_the_valence_band_top_percent": {"Sb 5p": 56, "Ho 5d": 28, "Au 5d": 6, "Sb 5s": 1, "the rest": 8}, "shares_within_0.3_eV_of_the_conduction_band_bottom_percent": {"Ho 5d": 45, "Sb 5p": 23, "Au 5d": 8, "Sb 5s": 5, "the rest": 20}, "shares_of_the_highest_filled_state_percent": {"Sb 5p": 53, "Ho 5d": 36, "Au 5d": 4, "Sb 5s": 1, "the rest": 7}, "shares_of_the_lowest_empty_state_percent": {"Ho 5d": 51, "Sb 5p": 24, "Au 5d": 10, "the rest": 15}}, "structure": {"cell": {"a": 9.854}, "sites": [["Ho", "12a", 0.375, 0, 0.25], ["Au", "12b", 0.875, 0, 0.25], ["Sb", "16c", 0.0878, 0.0878, 0.0878]], "relaxed_in": "r²SCAN", "starting_structure": "a calculated one from the Materials Project"}, "ground_state": {"method": "r²SCAN", "program": "our DFT code", "energy_above_hull_meV_per_atom": 0, "magnetic_order_without_4f_moments": "none"}, "notes_on_the_results": {"notes": ["Part of Ho 5d lies far down, among the s bands, which pull its lower mark down to −7.8 eV, so that isn't given as a value.", "The remaining notes are on the crystal's structure and ground state.", "Without spin–orbit coupling, a narrow gap in r²SCAN of a compound of Sb, Te, Hg or Tl can be too wide as well as too narrow."]}, "run_times": {"this_property": ["Our DFT code, r²SCAN single point with density of states (20 atoms, 5×5×5 k-mesh, 8×8×8 k-mesh for the density of states): 60 s on 16 vCPUs (AMD EPYC)."]}}